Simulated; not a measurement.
{"material": "Ni(111) on Al-ended Nb₂AlC(0001) (211 MAX structure)", "family": "metal films on ceramics with which they would react", "design": {"metal": "Ni(111)", "substrate": "Nb2AlC(0001):Al"}, "interface": "Ni(111) on Al-ended Nb₂AlC(0001) (211 MAX structure)", "metal_structure": "fcc", "model": "A clean film on a clean face, at 0 K. It is strained to a common cell with at least six of its atoms to a layer, and never to a smaller one or a multiple of that, even where the two lattices match, so it usually meets the face at many different sites. The work of adhesion is the work to part them, or twice the metal's surface energy if that is less. The contact angle follows from it by the Young–Dupré equation.", "method": "r²SCAN+rVV10 with PAW at 450 eV, in the DFT code. The learned potential PET-MAD searched for the face's reconstruction and the film's placing, and DFT relaxed the lowest that it found, with the ceramic's lower half held and the film's outer layers rigid. There is no dipole correction. Each material's crystal and surface energy, and an insulator's band edges, were calculated once beforehand, and aren't among this design's timed runs.", "check_against_measurements": {"summary": "This method failed its check. On 45 pairs that would react, changes in the work of adhesion were 1.3 J/m² from those of liquid drops, mostly read at second hand, where 0.45 was allowed and predicting none gives 0.94. Under half of the large changes had the right sign. The drops' works were divided by 0.78, for temperature. A real drop lies on the products of its reaction, while this film lies on the unreacted crystal. The angle was not scored, and the height and any barrier are unchecked.", "properties": {}}, "known_limit": "The work to part is the strained film's, while the metal's surface energy is the unstrained one. The contact angle, the cap on the work of adhesion and any interface energy therefore mix the two, and may be biased where the strain changes the film's area by over 5%, as it does in this cell. The size of that bias wasn't calculated.", "warnings": ["This face's ending names its highest atoms, or an ionic crystal's highest cation, which needn't make up its whole outer plane.", "The pair was screened for reactions by a potential with no spin, which can miss this metal's."], "work_of_adhesion_J_per_m2": 4.43, "work_to_part_J_per_m2": 4.43, "work_to_part_before_sides_relax_J_per_m2": 4.59, "work_to_part_by_PET_MAD_J_per_m2": 4.27, "given_back_as_sides_relax_J_per_m2": {"film": 0.11, "ceramic": 0.05}, "contact_angle_degrees": 37, "metal_surface_energy_J_per_m2": 2.47, "ceramic_surface_energy_mean_of_both_faces_J_per_m2": 2.66, "first_layer_above_highest_ceramic_atom_angstrom": 2.02, "first_layer_to_nearest_ceramic_atom": {"Ni–Nb": {"least_angstrom": 4.18, "mean_angstrom": 4.44, "film_atoms": 12, "film_atoms_near_the_least": 9, "near_means_within_angstrom": 0.35}, "Ni–C": {"least_angstrom": 5.52, "mean_angstrom": 5.65, "film_atoms": 12, "film_atoms_near_the_least": 12, "near_means_within_angstrom": 0.35}, "Ni–Al": {"least_angstrom": 2.29, "mean_angstrom": 2.38, "film_atoms": 12, "film_atoms_near_the_least": 12, "near_means_within_angstrom": 0.35}}, "in_the_top_angstrom_of_a_cell_of_the_bare_face": "1 Al", "area_angstrom2": 58.2, "film_principal_strains": [-0.0344, -0.0344], "angle_as_laid_between_film_shortest_in_plane_bond_and_face_shortest_repeat_degrees": 10.9, "k_mesh": [4, 4, 1], "crystals": ["Nb₂AlC is indexed in P63/mmc, with a = 3.099 Å, c = 13.924 Å, as DFT relaxed it. It started from the Materials Project's entry mp-996162, which PET-MAD relaxed first."], "structure_relaxed_by_PET_MAD": {"cell_angstrom": [[-7.747, 2.684, 0.0], [1.549, -8.051, 0.0], [0.0, 0.0, 30.814]], "elements": ["Nb", "Nb", "Nb", "Nb", "Nb", "Nb", "Nb", "C", "C", "C", "C", "C", "C", "C", "Nb", "Nb", "Nb", "Nb", "Nb", "Nb", "Nb", "Al", "Al", "Al", "Al", "Al", "Al", "Al", "Nb", "Nb", "Nb", "Nb", "Nb", "Nb", "Nb", "C", "C", "C", "C", "C", "C", "C", "Nb", "Nb", "Nb", "Nb", "Nb", "Nb", "Nb", "Al", "Al", "Al", "Al", "Al", "Al", "Al", "Ni", "Ni", "Ni", "Ni", "Ni", "Ni", "Ni", "Ni", "Ni", "Ni", "Ni", "Ni", "Ni", "Ni", "Ni", "Ni", "Ni", "Ni", "Ni", "Ni", "Ni", "Ni", "Ni", "Ni", "Ni", "Ni", "Ni", "Ni", "Ni", "Ni", "Ni", "Ni", "Ni", "Ni", "Ni", "Ni", "Ni", "Ni", "Ni", "Ni", "Ni", "Ni", "Ni", "Ni", "Ni", "Ni", "Ni", "Ni"], "positions_angstrom": [[-3.098, -3.577, 5.5], [-4.647, -0.893, 5.5], [-6.196, 1.791, 5.5], [0.001, -3.577, 5.5], [-1.548, -0.893, 5.5], [-1.548, -6.26, 5.5], [-6.196, -3.577, 5.5], [-3.098, -5.366, 6.677], [-4.647, -2.682, 6.677], [-6.197, 0.002, 6.677], [0.001, -5.366, 6.677], [-1.548, -2.682, 6.677], [-3.098, 0.002, 6.677], [-6.197, -5.366, 6.677], [-1.549, -4.471, 7.939], [-3.098, -1.787, 7.939], [-4.648, 0.896, 7.939], [-6.198, -1.787, 7.939], [0.0, -1.787, 7.939], [0.0, -7.155, 7.939], [-4.648, -4.471, 7.939], [-3.099, -3.578, 10.19], [-4.648, -0.895, 10.19], [-6.198, 1.789, 10.19], [-0.0, -3.578, 10.19], [-1.55, -0.895, 10.19], [-1.55, -6.262, 10.19], [-6.198, -3.578, 10.19], [-1.548, -4.473, 12.44], [-3.102, -1.788, 12.44], [-4.65, 0.897, 12.436], [-6.199, -1.794, 12.444], [-0.002, -1.784, 12.44], [0.002, -7.153, 12.446], [-4.656, -4.47, 12.445], [-3.104, -5.37, 13.681], [-4.659, -2.688, 13.697], [-6.196, 0.003, 13.68], [0.005, -5.371, 13.699], [-1.549, -2.681, 13.683], [-3.101, 0.005, 13.683], [-7.752, 2.693, 13.699], [-3.097, -3.582, 14.911], [-4.646, -0.893, 14.915], [-6.202, 1.789, 14.924], [0.009, -3.574, 14.917], [-1.555, -0.892, 14.926], [-1.554, -6.258, 14.923], [-6.2, -3.579, 14.978], [-1.504, -4.404, 17.176], [-3.104, -1.847, 17.176], [-4.679, 0.904, 17.175], [-6.087, -1.661, 17.235], [-0.047, -1.818, 17.196], [-0.222, -7.174, 17.253], [-4.508, -4.597, 17.235], [-8.13, -0.51, 19.114], [-5.826, -0.016, 19.095], [-6.612, -2.286, 19.356], [-4.292, -1.787, 19.201], [-9.609, 1.346, 19.102], [-7.306, -4.498, 19.411], [-5.047, -3.995, 19.359], [-10.486, -0.887, 19.047], [-5.757, -6.237, 19.248], [-3.467, -5.812, 19.147], [-8.894, -2.756, 19.226], [-9.641, -4.963, 19.131], [-9.417, -0.018, 21.188], [-7.089, 0.416, 21.234], [-7.891, -1.801, 21.294], [-5.537, -1.343, 21.282], [-10.952, 1.779, 21.23], [-8.66, -4.044, 21.308], [-6.314, -3.587, 21.372], [-3.974, -3.126, 21.282], [-7.084, -5.858, 21.312], [-4.756, -5.387, 21.3], [-10.204, -2.241, 21.23], [-3.22, -7.174, 21.214], [-10.707, 0.434, 23.313], [-8.383, 0.881, 23.313], [-9.157, -1.356, 23.313], [-6.833, -0.908, 23.313], [-4.509, -0.461, 23.313], [-9.932, -3.592, 23.313], [-7.608, -3.145, 23.313], [-5.284, -2.697, 23.313], [-8.383, -5.381, 23.313], [-6.058, -4.934, 23.313], [-3.734, -4.487, 23.313], [-4.509, -6.723, 23.313], [-8.124, -0.461, 25.314], [-5.8, -0.014, 25.314], [-6.575, -2.25, 25.314], [-4.251, -1.803, 25.314], [-9.674, 1.328, 25.314], [-7.35, -4.487, 25.314], [-5.026, -4.039, 25.314], [-10.449, -0.908, 25.314], [-5.8, -6.276, 25.314], [-3.476, -5.828, 25.314], [-8.899, -2.697, 25.314], [-9.674, -4.934, 25.314]]}, "structure_relaxed_by_DFT": {"cell_angstrom": [[-7.747, 2.684, 0.0], [1.549, -8.051, 0.0], [0.0, 0.0, 30.814]], "elements": ["Nb", "Nb", "Nb", "Nb", "Nb", "Nb", "Nb", "C", "C", "C", "C", "C", "C", "C", "Nb", "Nb", "Nb", "Nb", "Nb", "Nb", "Nb", "Al", "Al", "Al", "Al", "Al", "Al", "Al", "Nb", "Nb", "Nb", "Nb", "Nb", "Nb", "Nb", "C", "C", "C", "C", "C", "C", "C", "Nb", "Nb", "Nb", "Nb", "Nb", "Nb", "Nb", "Al", "Al", "Al", "Al", "Al", "Al", "Al", "Ni", "Ni", "Ni", "Ni", "Ni", "Ni", "Ni", "Ni", "Ni", "Ni", "Ni", "Ni", "Ni", "Ni", "Ni", "Ni", "Ni", "Ni", "Ni", "Ni", "Ni", "Ni", "Ni", "Ni", "Ni", "Ni", "Ni", "Ni", "Ni", "Ni", "Ni", "Ni", "Ni", "Ni", "Ni", "Ni", "Ni", "Ni", "Ni", "Ni", "Ni", "Ni", "Ni", "Ni", "Ni", "Ni", "Ni", "Ni"], "positions_angstrom": [[-3.098, -3.577, 5.5], [-4.647, -0.893, 5.5], [-6.196, 1.791, 5.5], [0.001, -3.577, 5.5], [-1.548, -0.893, 5.5], [-1.548, -6.26, 5.5], [-6.196, -3.577, 5.5], [-3.098, -5.366, 6.677], [-4.647, -2.682, 6.677], [-6.197, 0.002, 6.677], [0.001, -5.366, 6.677], [-1.548, -2.682, 6.677], [-3.098, 0.002, 6.677], [-6.197, -5.366, 6.677], [-1.549, -4.471, 7.939], [-3.098, -1.787, 7.939], [-4.648, 0.896, 7.939], [-6.198, -1.787, 7.939], [0.0, -1.787, 7.939], [0.0, -7.155, 7.939], [-4.648, -4.471, 7.939], [-3.099, -3.578, 10.19], [-4.648, -0.895, 10.19], [-6.198, 1.789, 10.19], [0.0, -3.578, 10.19], [-1.55, -0.895, 10.19], [-1.55, -6.262, 10.19], [-6.198, -3.578, 10.19], [-1.551, -4.478, 12.424], [-3.108, -1.794, 12.422], [-4.653, 0.892, 12.419], [-6.203, -1.796, 12.43], [-0.006, -1.787, 12.424], [-0.003, -7.156, 12.432], [-4.658, -4.475, 12.43], [-3.108, -5.373, 13.67], [-4.663, -2.691, 13.688], [-6.201, -0.002, 13.67], [-0.001, -5.372, 13.691], [-1.556, -2.686, 13.668], [-3.108, 0.002, 13.672], [-7.757, 2.688, 13.691], [-3.102, -3.587, 14.899], [-4.654, -0.896, 14.906], [-6.21, 1.784, 14.909], [-0.005, -3.572, 14.903], [-1.568, -0.898, 14.902], [-1.562, -6.26, 14.913], [-6.207, -3.581, 14.948], [-1.496, -4.417, 17.141], [-3.127, -1.874, 17.134], [-4.685, 0.892, 17.163], [-6.14, -1.606, 17.198], [-0.094, -1.764, 17.146], [-0.238, -7.236, 17.202], [-4.503, -4.616, 17.193], [-8.098, -0.5, 19.095], [-5.792, -0.015, 19.173], [-6.577, -2.276, 19.359], [-4.268, -1.778, 19.222], [-9.611, 1.363, 19.092], [-7.303, -4.478, 19.383], [-5.036, -4.005, 19.349], [-10.472, -0.887, 19.064], [-5.753, -6.25, 19.267], [-3.469, -5.812, 19.184], [-8.887, -2.734, 19.251], [-9.638, -4.933, 19.187], [-9.406, -0.012, 21.191], [-7.086, 0.427, 21.268], [-7.871, -1.794, 21.306], [-5.53, -1.346, 21.312], [-10.946, 1.776, 21.261], [-8.638, -4.039, 21.325], [-6.305, -3.588, 21.378], [-3.97, -3.132, 21.296], [-7.081, -5.842, 21.316], [-4.752, -5.379, 21.319], [-10.186, -2.238, 21.262], [-3.208, -7.168, 21.268], [-10.702, 0.434, 23.335], [-8.377, 0.881, 23.335], [-9.152, -1.355, 23.335], [-6.828, -0.908, 23.335], [-4.504, -0.46, 23.335], [-9.927, -3.592, 23.335], [-7.603, -3.144, 23.335], [-5.278, -2.697, 23.335], [-8.377, -5.381, 23.335], [-6.053, -4.934, 23.335], [-3.729, -4.486, 23.335], [-4.504, -6.723, 23.335], [-8.119, -0.46, 25.337], [-5.795, -0.013, 25.337], [-6.57, -2.25, 25.337], [-4.246, -1.802, 25.337], [-9.669, 1.329, 25.337], [-7.344, -4.486, 25.337], [-5.02, -4.039, 25.337], [-10.443, -0.908, 25.337], [-5.795, -6.275, 25.337], [-3.471, -5.828, 25.337], [-8.894, -2.697, 25.337], [-9.669, -4.934, 25.337]]}, "notes_on_the_results": {"warnings": ["By PET-MAD's energies of known phases, these two would react, by 0.25 eV an atom. This is their contact before any new phase has grown."]}, "run_times": ["search of a film's placings with PET-MAD (104 atoms): 82 s on 16 vCPUs (AMD EPYC).", "r²SCAN+rVV10 relaxation of a slab (104 atoms): 649 s on 60 vCPUs (AMD EPYC).", "r²SCAN+rVV10 relaxation of a slab, 4 runs (48 to 56 atoms): 40 to 341 s each on 16 vCPUs (AMD EPYC, Intel Xeon)."]}